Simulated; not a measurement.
{"formula": "Ti2CrGe2", "space_group": "P4/mbm", "property": "electric field gradients and quadrupole couplings", "method": {"name": "r²SCAN", "program": "dft", "known_error": "In our tests on 74 crystals, none a known magnet or with a U, 83 quadrupole couplings lay typically 10% from the measured ones, but small ones can be far off, and in four salts with nearly degenerate d orbitals Fe's Mössbauer splittings were mostly 1.6 to 3 times too large."}, "notes": ["The gradients are for atoms at rest. Vzz is the tensor's principal value of largest size. A coupling is the size of eQVzz/h, for the isotope's tabulated quadrupole moment Q (Stone, IAEA, INDC(NDS)-0833, 2021).", "The gradients are those of the magnetic state, whose order, uneven filling of the orbitals or slight distortion can give a site a gradient or an asymmetry that the structure's symmetry forbids. Where it makes a site's atoms differ, the largest is given. An NQR line leaves out the hyperfine field of that order, which would split it.", "The remaining notes are on the crystal's structure and ground state.", "r²SCAN puts the magnetic metals Cr, Fe and Co too low in energy beside many of their compounds, so one that has been made can seem unstable, most of all where that element is among its competing phases.", "r²SCAN can give a metal moments that are too large, or that the real one lacks, and can choose the wrong order."], "caution": "Some of these results are doubtful; see the notes after them.", "structure": {"cell": {"a": 6.513, "c": 3.662}, "sites": [["Ti", "4g", 0.1675, 0.6675, 0], ["Cr", "2b", 0, 0, 0.5], ["Ge", "4h", 0.3634, 0.8634, 0.5]], "relaxed_in": "r²SCAN", "starting_structure": "a calculated one from the Alexandria database"}, "values": {"sites": {"Ti": {"Vzz_1e21_V_per_m2": 1.69, "asymmetry": 0.11, "Vzz_axis": "along c", "isotope": "49Ti", "quadrupole_coupling_size_MHz": 10.1, "highest_NQR_line_MHz": 2.16}, "Cr": {"Vzz_1e21_V_per_m2": -1.46, "asymmetry": 0.0, "isotope": "53Cr", "quadrupole_coupling_size_MHz": 5.29, "highest_NQR_line_MHz": 2.64}, "Ge": {"Vzz_1e21_V_per_m2": 7.46, "asymmetry": 0.27, "isotope": "73Ge", "quadrupole_coupling_size_MHz": 35.4, "highest_NQR_line_MHz": 5.86}}}, "ground_state": {"method": "r²SCAN", "program": "dft", "energy_above_hull_meV_per_atom": 58, "magnetic_order": "ferrimagnetic"}, "notes_on_the_results": {"notes": ["At Cr and Ge, a coarser mesh of k-points may change the gradient by up to a quarter, or by 0.04 × 10²¹ V/m² where it is small."]}, "run_times": {"this_property": ["r²SCAN single point with electric field gradients, 2 runs (10 atoms, spin-polarised): 43 s (1,176 k-points) and 75 s (2,430 k-points) on 16 vCPUs (AMD EPYC)."]}}